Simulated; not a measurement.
{"formula": "YbPtAl", "space_group": "Pnma", "property": "optical response and colour of a metal", "method": {"name": "r²SCAN", "program": "dft", "known_error": "In our tests on 21 metals, its reflectance near 633 nm missed the measured one by 4 percentage points in the median, but by 19 to 28 in copper, TiN and AuAl₂, and in an earlier test by 38 in VN."}, "notes": ["The spectrum is that of independent particles, without local fields or spin–orbit coupling. The free electrons' damping isn't calculated, but taken as 0.1 eV. The transitions between bands are smeared by 0.1 eV, and their lifetimes, which would smooth peaks and dips, are left out.", "A reflectance is a flat surface's at normal incidence, and the colour is that of its mirror reflection in daylight. They and ε are means over polarisations. The film is free-standing and has that mean ε, and the sunlight is AM1.5G. The sphere is far smaller than the wavelength, and a value for a range is a mean over photon energy. The dip is the lowest clear local minimum from 390 to 750 nm, and its place is only rough.", "Correlation, which makes the electrons of a narrow f band heavier, is left out, so the real plasma energies are probably lower. r²SCAN misplaces the f levels of Yb, so the transitions from or to them are unreliable.", "The lowest plasmon is taken as the first energy at which ε₁ rises through zero with an ε₂ under 2, or under 5 if that zero is sharp. The strongest peak of energy loss can lie far higher. Over 8 eV ε₁ often grazes zero, so the plasmon can be many eV wide, and another zero could have counted. Its energy hasn't been tested against measurement.", "The remaining notes are on the crystal's structure and ground state.", "r²SCAN binds trivalent Yb too weakly, by about 0.6 eV for each Yb atom beyond its usual error, and divalent YbCl₂ by 0.4, in our tests against measurement. It also puts Yb's filled 4f levels too high, which narrows the gap of a compound of divalent Yb or closes it."], "caution": "The crystal's structure or ground state is in some doubt; see the notes after the results.", "structure": {"cell": {"a": 6.96, "b": 4.273, "c": 7.803}, "sites": [["Yb", "4c", 0.0279, 0.25, 0.1776], ["Pt", "4c", 0.2781, 0.25, 0.8795], ["Al", "4c", 0.1419, 0.25, 0.5627]], "relaxed_in": "r²SCAN", "starting_structure": "a calculated one from the Materials Project"}, "values": {"unscreened_plasma_energy_of_free_electrons_eV": 3.15, "least_unscreened_plasma_energy_over_polarisations_eV": 2.02, "polarisation_of_plasmon_and_onset": "along b", "lowest_plasmon_eV": 15.42, "interband_onset_eV": null, "reflectance_percent": {"450 nm": 53, "550 nm": 50, "633 nm": 60, "650 nm": 62}, "permittivity_at_633_nm": {"ε1": -6.4, "ε2": 14}, "dip_in_reflectance": {"wavelength_nm": 520, "reflectance_percent": 48}, "interband_ε2": {"0.5 eV": 77, "0.75 eV": 71, "1 eV": 44, "1.25 eV": 29, "1.5 eV": 23, "2 eV": 14, "3 eV": 11, "5 eV": 6.3}, "plasmonic_quality_−ε1/ε2_at_633_nm": 0.45, "colour_CIELAB": {"L*": 78, "a*": 7, "b*": 0, "C*": 7}, "sunlight_absorbed_by_an_opaque_piece_percent": 38, "daylight_through_a_10_nm_film_percent": 33, "width_of_hyperbolic_range_eV": 0.0, "absorption_of_a_small_sphere_in_water_um2_per_um3": {"400 to 700 nm": 21, "700 to 1350 nm": 4.7}, "mean_interband_ε2_from_800_to_2500_nm": 47}, "ground_state": {"method": "r²SCAN", "program": "dft", "energy_above_hull_meV_per_atom": 0, "magnetic_order": "none"}, "notes_on_the_results": {"notes": ["The free electrons' plasma energy is 3.15 eV (3.3 along a, 3.9 along b and 2.0 along c). The plasmon is given for light polarised along b, where the crystal conducts best. That polarisation's ε₁ first rises through zero at 4.05 eV, but with an ε₂ of 6.6 that is too damped to count as a plasmon. The lowest zero that is sharp, or has little loss, is the plasmon at 15.42 eV.", "For light polarised along b, the ε₂ of the transitions between bands is already over 1 at 0.3 eV, the lowest energy that is looked at, so no onset is given. A clear window, in which it stays under 1 just above the plasmon, is looked for only where the plasmon lies under 5 eV.", "At 633 nm, depending on the polarisation, it reflects 65% along a, 60% along b and 55% along c, a contrast of 10 points.", "The absorption of a small sphere of it in water has no strong, clear peak between 0.5 and 5 eV, but rises to 76 μm² per μm³ by 5 eV. The sphere's plasmon needs ε₁ near −3.5 and a small ε₂.", "From 5.34 eV to 6.30 eV, ε₁ is negative for one polarisation and positive for another, and that is the widest of several such stretches. But to count as hyperbolic it has to be larger in size than ε₂ in both, and no such range is 0.05 eV wide. Within that stretch it comes nearest at 6.15 eV, where ε is −0.40 + 4.5i along a, 0.12 + 5.8i along b and 0.46 + 5.2i along c.", "The remaining notes are on the crystal's structure and ground state.", "Learned potentials relaxed some other structures of this formula and put them higher, and DFT didn't calculate them, so one may still be lower.", "Spin–orbit coupling takes the ground state's density of states at the Fermi level from 0.93 to 1.82 per eV per atom. So large a change may come from a sharp peak, and is then unreliable."]}, "run_times": {"this_property": ["r²SCAN single point with independent-particle optics (12 atoms, 240 k-points, 108 empty bands): 70 min on 4 vCPUs (AMD EPYC)."]}}